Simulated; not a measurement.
{"formula": "MgHfSe3", "space_group": "Cmc2_1", "property": "Bader charges", "method": {"name": "r²SCAN+rVV10, with Bader's analysis of the density", "program": "our DFT code", "known_error": "In our tests on over 100 crystals, our DFT code's and VASP's mean charges of an element differed by 0.01 e in the median, and by about 0.3 e at most, in perchlorates, where our DFT code's match a calculation with all the electrons."}, "notes": ["Sites are numbered by element in the order of the structure's list, and are given only where an element's atoms differ by 0.05 e or more.", "A Bader charge is not an oxidation state: in a salt it's usually smaller, and in an alloy it also counts how the atoms share the space.", "Our own script averages the atoms' charges, and gives any maximum of the density on a bond between two like atoms of a non-metal or metalloid to those atoms.", "The values leave out spin–orbit coupling.", "The remaining notes are on the crystal's structure and ground state.", "The gap in r²SCAN+rVV10 is typically 20 to 30% too narrow, by our tests."], "values": {"mean_charges_e": {"Mg": 1.67, "Hf": 2.05, "Se": -1.24}, "charges_of_unlike_sites_e": {"Se1": -1.11, "Se2": -1.41, "Se3": -1.21}, "mean_basin_volumes_Å3": {"Mg": 6.0, "Hf": 13.6, "Se": 34.2}}, "structure": {"cell": {"a": 3.818, "b": 19.094, "c": 6.702}, "sites": [["Mg", "4a", 0, 0.154, 0], ["Hf", "4a", 0, 0.3443, 0.0348], ["Se", "4a", 0, 0.0911, 0.3485], ["Se", "4a", 0, 0.2498, 0.6746], ["Se", "4a", 0, 0.418, 0.3398]], "relaxed_in": "r²SCAN+rVV10", "starting_structure": "a calculated one from the Alexandria database"}, "ground_state": {"method": "r²SCAN+rVV10", "program": "our DFT code", "energy_above_hull_meV_per_atom": 101, "magnetic_order": "none"}, "run_times": {"this_property": ["Our DFT code, r²SCAN+rVV10 single point with Bader charges (10 atoms, 200 k-points): 48 s on 4 vCPUs (AMD EPYC)."]}}